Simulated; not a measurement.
{"material": "amorphous SiO₂/largely crystalline HfO₂ with an oxide layer of 75% Zr and 25% Pb", "family": "dipole layers between amorphous silica and largely crystalline hafnia", "design": {"dopant": "Zr", "codopant": "Pb", "share": 25}, "added_cations_1e14_per_cm2": {"Pb": 1.81, "Zr": 5.44}, "method": "Learned potentials made this structure. NEP89 quenched the two films, and PET-MAD relaxed them, and then, with every mass set to 25 u, melted the middle of the stack at 5000 K, held it at 3200 K for 4.5 ps, cooled it to 1400 K in 9 ps and then to 100 K, and relaxed it. r²SCAN at 500 eV (PAW, Γ point, dipole correction) then relaxed it for up to 12 steps, towards 0.12 eV/Å. Atoms tagged 0 stayed where the potentials put them, and those tagged 2 moved as one body. The undoped stacks' and crystalline oxides' values were calculated beforehand in the DFT code, with the same PAW files. A threshold shift is the vacuum step of a blank, which is the same stack with a layer of HfO₂, less this stack's.", "check_against_measurements": "This method missed its check: for six elements, differences between mean shifts were 0.32 V off, where 0.25 was allowed and predicting no change gives 0.44. That supports a large change's direction, and not its size. The other quantities are unchecked. No measured shift was compared for Pb. No measured shift was compared for Zr.", "limits": "There is no silicon channel, gate metal or fixed charge, and the layer was put at the interface by hand. The potentials have no explicit long-range electrostatics. PET-MAD's energies favour large dipoles more than r²SCAN's do, so it probably exaggerates differences between layers. The slab's free faces can set its gap. The melt's height is fixed by an assumed volume for each oxide, which the added thickness mostly repeats.", "note": "This is one small glass. Its step scatters from glass to glass by 0.6 to 1.2 V, depending on the layer, so only the mean of many is a prediction. A state's shares are as the DFT code divides it among the atoms, and another division would give other shares.", "zero_of_the_shifts": "The blank only adds HfO₂ to HfO₂, which should shift nothing, yet its vacuum step lies 0.26 ± 0.05 V from that of the stack with no layer, for an unknown cause. So the zero of these shifts is unsure by about that much, and those from the blank were mostly more negative than the measured ones. This layer's mean shift is negative from the blank and positive from the stack with no layer, so the calculation doesn't show which way it moves a threshold.", "threshold_shift_of_all_cells_V": {"mean": -0.246, "standard_error": 0.059, "cells": 128, "mean_from_the_stack_with_no_layer": 0.019}, "r2SCAN": {"vacuum_step_hafnia_less_silica_eV": 0.414, "slab_gap_eV": 3.159, "highest_filled_state_shares": {"O": 0.94, "Si": 0.0, "Hf": 0.04, "Zr": 0.02, "Pb": 0.0}, "lowest_empty_state_shares": {"O": 0.4, "Si": 0.02, "Hf": 0.03, "Zr": 0.02, "Pb": 0.53}, "threshold_shift_V": -1.412, "largest_force_left_eV_per_angstrom": 0.074, "dopants": {"Pb": {"effective_coordination_number": 3.49, "oxygen_bond_angstrom": 2.355, "share_of_its_oxygens_on_Si": 0.29, "share_of_its_oxygens_on_Hf": 0.86}, "Zr": {"effective_coordination_number": 5.66, "oxygen_bond_angstrom": 2.107, "share_of_its_oxygens_on_Si": 0.13, "share_of_its_oxygens_on_Hf": 0.81}}, "Si_O_Si_bridges": 44, "oxygens_on_one_Si": 7, "O_O_bonds": 0}, "structure_from_the_learned_potentials": {"cell_angstrom": [10.5, 10.5, 29.0], "elements": "O O Si Si Si Si O Si O O O Si O O O O O O O O Si Si Si Si O O O O O O O Si O O O O O O Si O Si O O O Si Si Si Si O O Si Si Si O O O Si O O O O O O Si Si Si O O O O O O Hf O O O Hf O Hf O O Hf Hf O Hf O O O O Hf O Hf Hf O O O O O O O O O O O O O O O O Hf O O Hf Hf O Hf O O O O Hf Hf Hf O Hf Hf Hf Hf O O O O O O Hf O O O O Hf Hf O O Hf Zr O Zr O Zr Zr O O Pb O O Pb O O O Zr O O O O O Zr", "tags": "0100001111100111010100100100001000100110110110111110111110110001001100001121112222212221222111221122212121111112122221121212122112112221121121211111111111111111111111", "positions_angstrom": [[1.488, 1.186, 6.843], [3.645, 1.526, 9.688], [5.208, 3.607, 6.187], [2.001, 6.512, 8.408], [0.108, 1.765, 7.537], [2.524, 10.424, 6.617], [0.15, 3.945, 10.992], [9.021, 0.102, 11.515], [3.915, 3.405, 11.652], [6.101, 3.997, 15.767], [6.89, 3.463, 13.084], [10.142, 4.735, 7.837], [2.964, 9.984, 8.136], [9.908, 9.306, 11.008], [3.972, 0.739, 12.129], [8.396, 10.279, 12.944], [0.076, 7.246, 5.043], [9.072, 7.552, 12.863], [6.92, 10.474, 6.055], [5.599, 9.265, 12.798], [5.449, 0.636, 6.389], [6.545, 5.991, 6.328], [4.214, 4.993, 11.353], [3.738, 6.014, 6.052], [5.057, 3.62, 7.803], [6.511, 3.958, 10.137], [7.717, 6.801, 5.572], [5.443, 2.107, 5.71], [2.614, 6.814, 5.219], [1.752, 9.341, 5.685], [4.943, 9.766, 10.157], [5.653, 4.68, 8.866], [9.348, 0.839, 7.028], [1.266, 7.563, 7.412], [7.251, 8.13, 10.691], [9.539, 5.99, 7.016], [3.376, 6.123, 7.637], [3.297, 8.644, 11.776], [9.509, 5.046, 10.551], [9.103, 8.836, 6.158], [7.067, 3.232, 14.722], [0.293, 1.852, 9.155], [10.342, 3.314, 7.057], [9.76, 1.528, 11.533], [6.841, 4.389, 11.732], [9.23, 7.217, 5.972], [3.357, 1.941, 11.224], [4.488, 9.714, 11.782], [4.395, 5.244, 9.762], [9.104, 4.532, 9.069], [0.364, 2.354, 10.697], [4.172, 0.146, 9.014], [2.43, 7.345, 11.428], [8.332, 4.972, 11.642], [9.962, 6.598, 10.499], [1.057, 7.595, 12.208], [10.056, 7.777, 11.642], [7.96, 9.428, 8.252], [1.76, 1.985, 11.409], [7.798, 0.271, 10.426], [6.523, 4.466, 5.761], [3.907, 4.44, 5.624], [3.986, 0.092, 5.869], [7.449, 9.354, 9.763], [1.427, 7.761, 5.795], [8.323, 10.082, 6.826], [3.054, 5.933, 11.943], [2.243, 7.214, 9.824], [5.176, 6.732, 5.862], [1.083, 5.178, 8.448], [6.45, 5.825, 7.979], [5.37, 0.556, 8.009], [9.174, 9.832, 18.3], [6.81, 1.628, 14.887], [7.4, 4.238, 22.134], [0.048, 0.996, 14.508], [3.439, 8.628, 16.248], [9.101, 6.009, 20.14], [7.4, 8.019, 23.513], [0.405, 6.773, 21.932], [3.9, 4.244, 22.144], [5.651, 5.355, 22.418], [3.898, 8.022, 23.519], [6.555, 6.082, 17.881], [5.65, 0.111, 22.426], [0.4, 4.243, 22.144], [9.15, 1.473, 23.906], [9.411, 0.566, 16.687], [2.149, 1.478, 23.914], [3.9, 2.774, 23.537], [5.65, 1.475, 23.904], [0.52, 6.745, 19.886], [7.165, 6.736, 19.758], [2.279, 2.856, 19.466], [2.15, 9.17, 23.95], [2.15, 3.923, 23.957], [3.876, 0.128, 18.399], [1.165, 6.111, 18.043], [9.146, 3.919, 23.955], [0.403, 9.497, 22.134], [3.892, 1.525, 21.951], [0.558, 4.838, 15.916], [2.149, 6.728, 23.897], [5.53, 8.05, 19.926], [7.399, 1.521, 21.948], [0.194, 3.416, 18.219], [8.687, 3.339, 15.158], [1.805, 2.49, 16.157], [9.118, 2.872, 20.213], [9.216, 4.096, 17.05], [5.628, 0.397, 20.312], [3.888, 6.773, 21.933], [1.056, 0.591, 16.214], [0.402, 8.02, 23.518], [5.652, 9.166, 23.945], [2.15, 0.116, 22.431], [7.4, 9.493, 22.127], [5.62, 5.512, 20.279], [4.038, 2.862, 17.432], [3.898, 9.498, 22.134], [5.704, 9.556, 18.622], [0.4, 2.774, 23.538], [3.953, 1.652, 19.744], [9.151, 6.723, 23.886], [0.34, 1.962, 19.844], [9.15, 5.354, 22.418], [2.15, 5.36, 22.422], [2.018, 9.456, 18.987], [2.213, 7.996, 20.312], [5.653, 3.92, 23.956], [3.49, 8.114, 18.204], [2.172, 0.442, 20.378], [5.648, 6.726, 23.884], [0.402, 1.525, 21.951], [7.4, 2.772, 23.534], [7.67, 8.395, 18.559], [9.219, 0.349, 20.135], [9.149, 9.164, 23.944], [7.613, 3.378, 18.034], [2.176, 3.983, 17.768], [9.152, 0.11, 22.427], [1.504, 9.132, 16.948], [7.398, 6.767, 21.93], [5.646, 4.186, 17.859], [0.514, 6.937, 16.383], [0.061, 8.578, 19.168], [8.508, 0.55, 14.904], [8.95, 5.994, 16.836], [3.808, 6.682, 19.736], [7.455, 1.901, 19.762], [2.346, 7.204, 15.463], [6.936, 6.872, 14.665], [0.601, 3.371, 14.232], [7.632, 9.282, 15.128], [2.129, 5.487, 20.34], [4.095, 1.96, 15.336], [9.483, 8.351, 16.618], [3.816, 5.242, 18.181], [5.522, 8.706, 16.721], [7.279, 8.297, 13.369], [7.28, 0.398, 18.319], [5.588, 2.884, 19.535], [5.613, 5.409, 12.073], [0.694, 0.605, 18.318], [2.99, 10.484, 15.493], [7.496, 7.502, 16.472]]}, "structure_after_r2SCAN": {"cell_angstrom": [10.5, 10.5, 29.0], "elements": "O O Si Si Si Si O Si O O O Si O O O O O O O O Si Si Si Si O O O O O O O Si O O O O O O Si O Si O O O Si Si Si Si O O Si Si Si O O O Si O O O O O O Si Si Si O O O O O O Hf O O O Hf O Hf O O Hf Hf O Hf O O O O Hf O Hf Hf O O O O O O O O O O O O O O O O Hf O O Hf Hf O Hf O O O O Hf Hf Hf O Hf Hf Hf Hf O O O O O O Hf O O O O Hf Hf O O Hf Zr O Zr O Zr Zr O O Pb O O Pb O O O Zr O O O O O Zr", "tags": "0100001111100111010100100100001000100110110110111110111110110001001100001121112222212221222111221122212121111112122221121212122112112221121121211111111111111111111111", "positions_angstrom": [[1.488, 1.186, 6.843], [3.654, 1.545, 9.657], [5.208, 3.607, 6.187], [2.001, 6.512, 8.408], [0.108, 1.765, 7.537], [2.524, 10.424, 6.617], [0.148, 3.883, 10.949], [8.98, 0.04, 11.516], [3.834, 3.468, 11.591], [5.918, 3.785, 15.582], [6.792, 3.229, 12.933], [10.142, 4.735, 7.837], [2.964, 9.984, 8.136], [9.862, 9.24, 11.004], [4.012, 0.802, 12.097], [8.209, 10.168, 12.843], [0.076, 7.246, 5.043], [9.013, 7.462, 12.849], [6.92, 10.474, 6.055], [5.432, 9.137, 12.764], [5.449, 0.636, 6.389], [6.545, 5.991, 6.328], [4.234, 5.044, 11.348], [3.738, 6.014, 6.052], [5.057, 3.62, 7.803], [6.499, 3.898, 10.081], [7.717, 6.801, 5.572], [5.443, 2.107, 5.71], [2.614, 6.814, 5.219], [1.752, 9.341, 5.685], [4.911, 9.76, 10.152], [5.653, 4.68, 8.866], [9.348, 0.839, 7.028], [1.266, 7.563, 7.412], [7.19, 8.108, 10.657], [9.539, 5.99, 7.016], [3.376, 6.123, 7.637], [3.087, 8.821, 11.685], [9.492, 4.98, 10.548], [9.103, 8.836, 6.158], [6.831, 2.945, 14.578], [0.273, 1.806, 9.147], [10.342, 3.314, 7.057], [9.751, 1.453, 11.533], [6.826, 4.266, 11.687], [9.23, 7.217, 5.972], [3.352, 1.976, 11.188], [4.403, 9.739, 11.758], [4.424, 5.289, 9.755], [9.091, 4.508, 9.048], [0.348, 2.288, 10.696], [4.172, 0.146, 9.014], [2.397, 7.4, 11.421], [8.325, 4.834, 11.637], [9.907, 6.538, 10.494], [1.009, 7.514, 12.197], [10.006, 7.71, 11.65], [7.96, 9.428, 8.252], [1.756, 1.921, 11.376], [7.799, 0.261, 10.381], [6.523, 4.466, 5.761], [3.907, 4.44, 5.624], [3.986, 0.092, 5.869], [7.441, 9.335, 9.757], [1.427, 7.761, 5.795], [8.323, 10.082, 6.826], [3.167, 6.076, 11.952], [2.222, 7.209, 9.819], [5.176, 6.732, 5.862], [1.083, 5.178, 8.448], [6.45, 5.825, 7.979], [5.37, 0.556, 8.009], [8.895, 9.483, 18.137], [6.471, 1.361, 14.701], [7.112, 3.883, 21.943], [-0.205, 0.644, 14.359], [3.193, 8.256, 16.06], [8.816, 5.668, 19.919], [7.113, 7.664, 23.322], [0.117, 6.417, 21.74], [3.612, 3.888, 21.952], [5.363, 4.999, 22.226], [3.61, 7.667, 23.328], [6.375, 5.749, 17.674], [5.363, -0.245, 22.234], [0.112, 3.888, 21.952], [8.862, 1.118, 23.714], [9.169, 0.254, 16.559], [1.861, 1.123, 23.722], [3.612, 2.419, 23.346], [5.362, 1.12, 23.712], [0.23, 6.418, 19.711], [6.883, 6.404, 19.573], [2.035, 2.487, 19.211], [1.862, 8.815, 23.759], [1.862, 3.567, 23.765], [3.603, -0.186, 18.195], [0.869, 5.821, 17.864], [8.859, 3.563, 23.764], [0.115, 9.142, 21.942], [3.605, 1.17, 21.759], [0.455, 4.434, 15.847], [1.861, 6.372, 23.705], [5.245, 7.7, 19.732], [7.111, 1.165, 21.757], [-0.082, 3.079, 18.053], [8.456, 2.883, 15.052], [1.533, 2.081, 15.992], [8.842, 2.5, 20.01], [8.936, 3.754, 16.908], [5.354, 0.034, 20.122], [3.6, 6.418, 21.742], [0.808, 0.198, 16.045], [0.114, 7.665, 23.327], [5.364, 8.811, 23.754], [1.862, -0.239, 22.24], [7.112, 9.138, 21.936], [5.352, 5.149, 20.048], [3.776, 2.684, 17.064], [3.61, 9.142, 21.942], [5.424, 9.21, 18.43], [0.112, 2.418, 23.346], [3.658, 1.274, 19.61], [8.863, 6.368, 23.694], [0.08, 1.612, 19.646], [8.862, 4.999, 22.226], [1.862, 5.005, 22.231], [1.747, 9.097, 18.8], [1.935, 7.656, 20.136], [5.365, 3.565, 23.765], [3.239, 7.788, 18.028], [1.889, 0.086, 20.19], [5.36, 6.371, 23.692], [0.114, 1.17, 21.759], [7.112, 2.416, 23.342], [7.385, 8.067, 18.388], [8.928, 0.004, 19.946], [8.861, 8.808, 23.752], [7.34, 3.067, 17.875], [1.895, 3.682, 17.538], [8.864, -0.245, 22.235], [1.234, 8.722, 16.752], [7.11, 6.411, 21.738], [5.353, 3.888, 17.697], [0.265, 6.62, 16.184], [-0.212, 8.253, 19.016], [8.244, 0.349, 14.822], [8.734, 5.617, 16.384], [3.519, 6.351, 19.56], [7.168, 1.549, 19.572], [2.11, 6.837, 15.26], [6.74, 6.644, 14.425], [0.423, 2.998, 14.146], [7.427, 9.04, 14.997], [1.832, 5.142, 20.142], [3.847, 1.607, 15.111], [9.215, 8.004, 16.508], [3.533, 4.95, 18.001], [5.267, 8.332, 16.525], [7.13, 8.114, 13.228], [6.99, 0.066, 18.109], [5.264, 2.509, 19.285], [5.665, 5.353, 12.041], [0.454, 0.235, 18.132], [2.738, 10.104, 15.296], [7.254, 7.169, 16.285]]}, "run_times": ["melt and quench of 2 cells with the learned potential PET-MAD, 64 runs (166 atoms): 2,293 to 5,320 s each on 4 vCPUs (AMD EPYC, Intel Xeon).", "r²SCAN relaxation, 128 runs (166 atoms): 128 to 1,080 s each on 16 vCPUs (AMD EPYC, Intel Xeon).", "HSE06 single point, 4 runs (166 atoms): 468 to 737 s each on 16 vCPUs (AMD EPYC, Intel Xeon)."]}